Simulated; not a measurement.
{"formula": "ThPaNi2As2", "space_group": "P-3m1", "property": "electric field gradients and quadrupole couplings", "method": {"name": "r²SCAN", "program": "our DFT code", "known_error": "In our tests on 74 crystals, 83 quadrupole couplings of various elements lay typically 10% from the measured ones, and within 25% four times in five, though small ones can be far off."}, "notes": ["The gradients are for atoms at rest. Vzz is the tensor's principal value of largest size. A coupling is the size of eQVzz/h, for the isotope's tabulated quadrupole moment Q (Stone, IAEA, INDC(NDS)-0833, 2021).", "Spin–orbit coupling is left out, which can move the gradients at and beside Th and Pa. In our tests it moved some heavy elements' by next to nothing, and Bi's in Bi₂Se₃ by over half.", "The gradient at Ni is less sure than the known error says. In our repeats of gradients over 0.3 × 10²¹ V/m² that passed our other checks, our DFT code's and VASP's sizes differed by over a quarter at 17 of 48 sites of Ni and 12 of 44 of Ir, against 4% of all others.", "We haven't compared a gradient at Th with measurement, so the known error doesn't cover it.", "The remaining notes are on the crystal's structure and ground state.", "Few compounds of Pa have been made, so a missing competing phase is likelier than usual.", "DFT can miss strong correlation in the 5f bands of protactinium, so the real states at the Fermi level may be quite different."], "caution": "Some of these results are doubtful; see the notes after them.", "values": {"sites": {"Th": {"Vzz_1e21_V_per_m2": -2.63, "asymmetry": 0.0, "isotope": "229Th", "quadrupole_coupling_size_MHz": 198, "highest_NQR_line_MHz": 59.4}, "Pa": {"Vzz_1e21_V_per_m2": null}, "Ni": {"Vzz_1e21_V_per_m2": 0.3, "asymmetry": 0.0, "isotope": "61Ni", "quadrupole_coupling_size_MHz": 1.17, "highest_NQR_line_MHz": 0.583}, "As": {"Vzz_1e21_V_per_m2": -2.75, "asymmetry": 0.0, "Vzz_axis": "along c", "isotope": "75As", "quadrupole_coupling_size_MHz": 20.7, "highest_NQR_line_MHz": 10.3}}}, "structure": {"cell": {"a": 4.013, "c": 8.104}, "sites": [["Th", "1a", 0, 0, 0], ["Pa", "1b", 0, 0, 0.5], ["Ni", "2d", "1/3", "2/3", 0.286], ["As", "2d", "1/3", "2/3", 0.7507]], "relaxed_in": "r²SCAN", "starting_structure": "a calculated one from the Alexandria database"}, "ground_state": {"method": "r²SCAN", "program": "our DFT code", "energy_above_hull_meV_per_atom": 0, "magnetic_order": "none"}, "notes_on_the_results": {"notes": ["In 10²¹ V/m², Vzz comes out as +6.68 (asymmetry 0.00) at Pa. That isn't given as a value, since the f shell may be partly filled, and this calculation can't be relied on for which of its orbitals are filled.", "By Löwdin's projections, As's p orbital along the axis of Vzz holds 1.27 electrons, and the two across it 1.25 each on average. These counts move charge from anions to cations, so they compare only between sites with like neighbours, and to about 0.03 electron. In our tests an imbalance of under 0.2 electron followed the gradient poorly.", "At Th and Ni, a coarser mesh of k-points may change the gradient by up to a quarter, or by 0.04 × 10²¹ V/m² where it is small."]}, "run_times": {"this_property": ["Our DFT code, r²SCAN single point with electric field gradients (6 atoms, 4,000 k-points): 23 s on 16 vCPUs (Intel Xeon).", "Our DFT code, r²SCAN single point with electric field gradients (6 atoms, 1,944 k-points): 46 s on 4 vCPUs (AMD EPYC).", "Our DFT code, r²SCAN single point (6 atoms, 882 k-points): 38 s on 4 vCPUs (AMD EPYC).", "Together these used 12 vCPU-minutes."]}}